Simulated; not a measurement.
{"formula": "FrRb2PdF5", "space_group": "P4/mbm", "property": "spin–orbit splittings at the band edges", "method": {"name": "r²SCAN with spin–orbit coupling", "program": "dft", "known_error": "In our tests on 11 semiconductors with no atom heavier than tellurium, r²SCAN's split-off energies were typically 5% under the measured ones (in Carrier and Wei, arXiv:cond-mat/0403409), while its gaps are usually too narrow, and its spin splittings have had only one test against measurement (Sakano et al., arXiv:1205.3005)."}, "notes": ["The bands, and so the gap, were made self-consistent with spin–orbit coupling, with no atom moved.", "The crystal has an inversion, which with time reversal keeps every level twofold, so no band's spins are split.", "Coordinates of k are in the reciprocal axes of the conventional cell.", "The remaining notes are on the crystal's structure and ground state.", "Nearly all the compounds of Fr from which the hull is built are copies of like elements' compounds, so a missing competing phase is likelier than usual.", "In our tests on compounds of Rh, Ir, Pd, Pt or Au with oxygen or a halogen, the gap in r²SCAN was typically 30 to 50% narrower than HSE06's, which may itself be too wide.", "With spin–orbit coupling a gap in r²SCAN is usually too narrow, so it needn't be nearer the real one than the gap without."], "values": {"r²SCAN_gap_without_the_coupling_eV": 2.78, "r²SCAN_gap_with_the_coupling_eV": 2.66, "valence_top_at": "A", "conduction_bottom_at": "near k = (0.23, 0.23, 0.5)", "valence_spin_splitting_meV": 0, "valence_spin_splitting_coefficient_α_eV_Å": 0, "conduction_spin_splitting_meV": 0, "conduction_spin_splitting_coefficient_α_eV_Å": 0}, "structure": {"cell": {"a": 7.619, "c": 6.402}, "sites": [["Fr", "2a", 0, 0, 0], ["Rb", "4h", 0.176, 0.676, 0.5], ["Pd", "2d", 0, 0.5, 0], ["F", "2b", 0, 0, 0.5], ["F", "8k", 0.3717, 0.8717, 0.2181]], "relaxed_in": "r²SCAN", "starting_structure": "a guess, made by putting other elements into another crystal's structure, with its cell estimated from like compounds, by learned potentials and a fit to DFT's volumes"}, "ground_state": {"method": "r²SCAN", "program": "dft", "energy_above_hull_meV_per_atom": 0, "magnetic_order": "none"}, "notes_on_the_results": {"notes": ["Without the coupling, neither edge is a threefold level that lies clear of the other bands, so no split-off energy is given."]}, "run_times": {"this_property": ["r²SCAN+SOC single point with band energies (18 atoms, 36 k-points, with a search for the band edges over many further k-points): 5.4 min on 16 vCPUs (Intel Xeon)."]}}